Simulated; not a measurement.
{"material": "amorphous Si₆₆Al₁₇B₁₇ oxynitride with 54% N", "nominal_atomic_percent": {"Al": 6.96, "B": 6.96, "N": 31.88, "O": 27.15, "Si": 27.04}, "how_its_cells_were_made": "The learned potential PET-MAD-S 1.6 cooled 6 melts of about 100 atoms (starting temperature 3700 to 4300 K) at 100 to 120 K/ps, with its pressure corrected to DFT's, to 45% of their starting temperature, and then to 300 K in a few ps. VASP, in r²SCAN+rVV10 without spin, then relaxed each glass's atoms and volume at 0 K. Springs kept the hot anions from pairing. So fast a quench leaves more disorder than a real glass has, and the composition may really crystallise or unmix.", "caution": "Some of these results are doubtful; see the notes after them.", "cell": "Number 2 of 6. One cell's values scatter about the glass's.", "atoms_in_the_cell": {"Al": 7, "B": 7, "N": 32, "O": 27, "Si": 27}, "structure": {"method": "A learned potential's quench, last relaxed in r²SCAN+rVV10 by our DFT code.", "cubic_cell_side_angstrom": 10.587, "positions_angstrom": {"Al": [[4.04, 9.7, 6.14], [0.86, 0.46, 9.39], [2.42, 5.88, 0.58], [7.36, 7.16, 4.59], [7.53, 2.74, 6.83], [4.21, 0.72, 0.27], [1.6, 3.32, 6.26]], "B": [[10.38, 8.47, 2.36], [2.45, 5.74, 5.46], [10.42, 5.16, 8.1], [2.22, 8.84, 8.31], [1.69, 9.29, 6.24], [5.48, 0.69, 6.81], [2.85, 10.24, 4.13]], "N": [[10.01, 9.37, 3.43], [0.53, 2.07, 5.17], [4.22, 1.99, 9.55], [3.87, 6.93, 10.38], [0.69, 8.92, 1.33], [9.49, 8.06, 9.83], [3.75, 7.7, 2.49], [7.99, 5.67, 3.84], [1.86, 4.57, 4.92], [1.41, 9.18, 9.29], [9.87, 6.36, 7.5], [8.21, 8.55, 5.39], [5.86, 4.55, 5.51], [0.74, 4.16, 7.83], [5.4, 4.6, 9.79], [1.49, 0.93, 0.49], [1.62, 2.85, 2.59], [2.36, 5.51, 2.38], [0.23, 3.26, 0.01], [3.74, 6.28, 5.0], [2.86, 4.42, 9.89], [6.0, 1.9, 6.31], [1.74, 1.83, 8.46], [2.76, 8.72, 7.1], [2.02, 0.18, 3.12], [5.74, 8.84, 1.57], [4.22, 0.47, 7.36], [3.38, 9.73, 0.69], [10.19, 1.42, 2.45], [0.36, 8.82, 6.25], [4.17, 9.74, 4.26], [3.45, 3.04, 6.74]], "O": [[7.85, 10.45, 2.23], [9.72, 0.11, 9.23], [4.96, 5.17, 2.81], [2.24, 10.3, 5.46], [4.46, 3.07, 1.38], [5.94, 7.77, 3.98], [8.33, 3.31, 5.21], [7.88, 8.84, 8.03], [6.34, 7.15, 6.35], [10.45, 4.74, 3.24], [8.75, 0.78, 4.55], [8.94, 5.09, 1.3], [8.97, 1.76, 6.98], [7.44, 9.89, 10.28], [9.76, 5.25, 9.42], [7.31, 4.1, 7.8], [10.28, 7.03, 4.82], [9.77, 7.24, 2.28], [1.07, 6.63, 10.42], [1.77, 6.39, 6.48], [7.94, 3.6, 10.19], [5.77, 0.84, 0.96], [7.46, 6.21, 9.23], [4.42, 5.97, 7.65], [5.96, 9.84, 6.48], [4.35, 2.82, 4.11], [6.67, 3.33, 3.14]], "Si": [[7.23, 4.26, 4.37], [3.43, 1.83, 8.0], [9.15, 0.24, 3.06], [0.54, 8.13, 10.39], [9.45, 1.93, 5.45], [5.06, 5.99, 6.12], [5.07, 3.55, 2.82], [0.32, 7.04, 6.33], [8.67, 9.5, 9.35], [8.97, 6.73, 8.95], [7.01, 4.6, 9.26], [3.71, 6.17, 3.2], [1.91, 10.18, 1.46], [4.3, 3.43, 10.37], [0.99, 1.58, 3.58], [9.81, 8.65, 4.93], [0.68, 2.18, 1.29], [4.2, 5.71, 9.25], [9.37, 4.18, 0.07], [1.4, 3.39, 9.2], [9.32, 5.75, 2.75], [4.97, 8.69, 3.16], [6.71, 10.16, 1.12], [4.82, 3.05, 5.69], [1.45, 4.41, 3.28], [4.22, 8.23, 0.91], [7.12, 8.69, 6.63]]}}, "density": {"method": "The volume that VASP's r²SCAN+rVV10 gave after the learned potential's quench.", "known_error": "It was 4% from the measured density (root mean square) in 45 oxide glasses and dense films.", "g_per_cm3": 2.66}, "thermal_conductivity": {"method": "Calculated by the harmonic theory of Allen and Feldman, in r²SCAN+rVV10 without spin, by our plane-wave PAW DFT code. That relaxed the cell's atoms again at its volume, to 0.003 eV/Å, and found its force constants by perturbation theory, at 500 eV and Γ. They were interpolated to 4×4×4 wavevectors, with the long-ranged forces of the Born charges. A mode's diffusivity sums its couplings to the others by the heat flux, and we gave that sum's delta function a Gaussian's standard deviation of 1.8 meV, which is four spacings of the lower half of the modes. The modes have Bose–Einstein statistics, and the structure is frozen at every temperature. Anharmonicity, the long free paths of sound waves, any electrons' heat and a film's interfaces are left out.", "known_error": "It usually reads low, and it failed its check on films. For about 55 bulk oxide glasses at room temperature, it gave a median 0.8 of the measured value, and 0.65 to 1.1 for eight in ten. About a quarter of those were measured as diffusivities, which we multiplied by our own heat capacities. For 19 oxide and nitride films the median was 0.8 too, but that range was 0.5 to 1.6, and it predicted the changes between one laboratory's films no better than assuming none. In–Zn and In–Ga–Zn oxides read 0.45 to 0.75, and no oxide of Hf or Zr could be checked. Other temperatures are nearly unchecked, and the cold values can be much lower still, as Si₃N₄'s was at 100 K.", "at_300_k_w_per_m_k": 1.13, "along_x_y_and_z_at_300_k_w_per_m_k": [1.14, 1.08, 1.15], "by_temperature_w_per_m_k": {"100 K": 0.46, "150 K": 0.703, "200 K": 0.886, "250 K": 1.02, "300 K": 1.13, "400 K": 1.27, "500 K": 1.35, "600 K": 1.41}}, "dielectric_response": {"method": "Perturbation theory in r²SCAN+rVV10 by our DFT code, on a shifted 2×2×2 mesh, with the ions' part from the harmonic modes at Γ. One soft mode can dominate that part in a cell.", "known_error": "These weren't themselves checked against measurements. In 356 oxide cells both constants were a median 2% above those of a method in VASP, whose static constant erred by about 25% against measured oxides. That one was 1.6 to 1.8 times too high for five of nine films with much La or Zr, and only 0.4 to 0.6 of the four highest measured constants, those of Nb₂O₅, SrTa₂O₆, LaLuO₃ and a bismuth borate.", "electronic_dielectric_constant": 3.15, "static_dielectric_constant": 6.49, "mean_born_charges_e": {"Al": 2.71, "B": 1.97, "N": -2.18, "O": -1.87, "Si": 3.24}}, "notes_on_the_results": {"caution": ["In this cell, as last relaxed in r²SCAN+rVV10 by our DFT code, boron has only two neighbours within 2 Å at 1 of 7 sites. The learned potential's fast quench often leaves such atoms, which a real glass needn't have. In r²SCAN+rVV10, cells with them typically have a harmonic mode at 1,800 to 2,100 cm⁻¹, which cells without them lack."]}, "run_times": ["r²SCAN+rVV10 relaxation, perturbation theory with a field and Allen–Feldman sums in our DFT code (100 atoms): 391 s on 16 vCPUs (AMD EPYC)."]}